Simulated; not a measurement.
{"conductor": "Cu (fcc)", "boundary": "Σ11 (113)[1-10] symmetric tilt boundary", "disorientation_deg": 50.5, "series": ["The resistance of grain boundaries in Cu (fcc): symmetric tilt about [1-10]", "The resistance of grain boundaries in Cu (fcc): symmetric tilt about [11-2]", "The resistance of grain boundaries in Cu (fcc): the misorientation of the (113) twin, on other planes through [1-10]", "The resistance of the Σ11 (113)[1-10] symmetric tilt boundary in cubic conductors"], "method": "Landauer transmission at zero bias between two semi-infinite perfect crystals, from plane-wave PAW DFT in our DFT code, in r²SCAN, PBEsol and LAK (the meta-GGA of Lebeda, Aschebrock and Kümmel), all on one structure. The junction's potential comes from a slab of 45 atoms, with about 15 Å or more of each crystal, k-points that span 38 Å or more, a Gaussian smearing of 0.1 eV and no search for lower electronic states. The program then solved that slab again with Fermi–Dirac occupations at 300 K, on k-points that it chose for an error of 1% in the resistance (603 inequivalent ones in r²SCAN, where the table of runs counts the first run's). Each crystal's potential comes from a bulk run of its own. The plane waves fade out smoothly around 450 eV in r²SCAN, 360 eV in PBEsol and 570 eV in LAK. The conductance per area, G, is averaged over the electrons' energies at 300 K, with the atoms at rest, and is summed over 2,110 inequivalent k-points in r²SCAN, which the program refined. With G₁ and G₂ the perfect crystals' ballistic conductances, the specific resistance is 1/G − (1/G₁ + 1/G₂)/2, a formula that takes the arriving electrons' directions to be randomised. 1 fΩ m² is 10⁻¹⁵ Ω m².", "structure_found_by": "The clean boundary is flat, ordered and at 0 K. 2,376 trials on interatomic potentials, ranked by the learned potential PET-MAD, proposed its forms. r²SCAN relaxed the best in a periodic bicrystal, whose boundaries are about 12 Å apart, and this is the lowest that ended soundly, or the simplest that ties with it. It was then set between two perfect crystals at r²SCAN's lattice, which were held at the offset of that bicrystal's grains, and r²SCAN relaxed the 18 Å between them again, in a slab with about 7 Å or more of each.", "tests": "On 15 ordered grain boundaries in 11 conductors, 25 Å of each crystal in the slab changed the resistance by at most 0.5%. Relaxing a region about 10 Å thicker around each of those boundaries changed its resistance by at most 2%. As a second code, SIESTA with TBtrans repeated 200 of our smaller ordered boundaries in PBEsol, on the same structures and by the same formula. Of those, 95 had a guest, and 183 were drawn at random. It gave no result on 2 more. Our DFT code's whole resistance differed from SIESTA's by a median 1.3%, and by at most 20%.", "lab_check": "This method missed its lab check. As a share of what measured polycrystals show for each boundary crossed, which is itself uncertain by up to twofold, the median resistance of clean coincidence boundaries was about 90% in Al, 20% in Cu and 20% in Ni. Against less certain measurements it was about 50% in Au and 80% in Mo. Aluminium's coherent twin resisted 9 times as much as in its one measurement, in each of two programs. Earlier studies by this method missed too, as real boundaries in bulk metals resisted more than the calculated ones.", "results": {"r²SCAN": {"specific_resistance_fOhm_m2": 0.065, "conductance_per_fOhm_m2": 1.056, "perfect_crystal's_ballistic_conductance_per_fOhm_m2": 1.13, "percent_of_channels_reflected": 6.86, "program's_estimate_of_the_k_sum's_error_in_the_conductance_percent": 0.2}, "PBEsol": {"specific_resistance_fOhm_m2": 0.065, "conductance_per_fOhm_m2": 1.058, "perfect_crystal's_ballistic_conductance_per_fOhm_m2": 1.14, "percent_of_channels_reflected": 6.88, "program's_estimate_of_the_k_sum's_error_in_the_conductance_percent": 0.2}, "LAK": {"specific_resistance_fOhm_m2": 0.067, "conductance_per_fOhm_m2": 1.052, "perfect_crystal's_ballistic_conductance_per_fOhm_m2": 1.13, "percent_of_channels_reflected": 7.05, "program's_estimate_of_the_k_sum's_error_in_the_conductance_percent": 0.2}}, "range_across_methods_as_percent_of_their_mean": 3.1, "resistivity_that_one_such_boundary_across_a_line_every_10_nm_would_add_uOhm_cm": {"r²SCAN": 0.65, "PBEsol": 0.65, "LAK": 0.67}, "the_boundary": {"about": "In r²SCAN, for the clean boundary in the periodic bicrystal. A bond joins atoms within 3.05 Å. An atom is disturbed if its neighbours lie, as a root mean square, over a tenth of the shortest bond from their places in either grain.", "lattice_constants_A": [3.576, 3.576, 3.576], "energy_J_m2": 0.348, "excess_volume_A3_per_A2": 0.14, "repeat's_area_A2": 10.6, "the_boundary's_plane_is": "a mirror", "disturbed_atoms_per_nm2": 28.3, "net_bonds_missing_per_nm2": 9.4, "shortest_distances_A": {"bicrystal": {"Cu–Cu": 2.39}, "bulk": {"Cu–Cu": 2.53}}}, "its_electrons": {"method": "r²SCAN", "percent_reflected_at_0.15_eV_below_the_Fermi_level_at_it_and_0.15_eV_above": [5.9, 6.8, 8.0], "least_and_most_Bader_charge_e": {"between_the_crystals": {"Cu": [0.0, 0.01]}, "in_the_lower_crystal": {"Cu": 0.0}}}, "structure": {"repeat_in_the_plane_A": [[2.5284, 0.0, 0.0], [1.2642, 4.1928, 0.0]], "lower_crystal": {"fills_the_heights_below_A": 2.767, "vectors_A": [[-2.5284, 0.0, 0.0], [1.2642, -4.1928, 0.0], [1.2642, -1.9058, 1.0781]], "atoms_A": [["Cu", 1.896, 0.953, 5.462]]}, "atoms_between_A": [["Cu", 0.632, 0.571, 3.301], ["Cu", 3.16, 2.857, 4.382], ["Cu", 1.896, 0.95, 5.459], ["Cu", 1.896, 3.235, 6.533], ["Cu", 0.632, 1.334, 7.623], ["Cu", 3.16, 3.617, 8.677], ["Cu", 1.896, 1.714, 9.795], ["Cu", 1.896, 3.99, 10.809], ["Cu", 0.632, 2.07, 12.003], ["Cu", 1.896, 3.99, 13.197], ["Cu", 1.896, 1.714, 14.211], ["Cu", 3.16, 3.617, 15.329], ["Cu", 0.632, 1.334, 16.383], ["Cu", 1.896, 3.235, 17.473], ["Cu", 1.896, 0.95, 18.546], ["Cu", 3.16, 2.857, 19.623], ["Cu", 0.632, 0.571, 20.704]], "upper_crystal": {"fills_the_heights_above_A": 21.239, "vectors_A": [[2.5284, 0.0, 0.0], [-1.2642, 4.1928, 0.0], [-1.2642, 1.9058, 1.0781]], "atoms_A": [["Cu", 1.896, 3.24, 17.465]]}}, "run_times": ["r²SCAN relaxation between two leads, in our DFT code (29 atoms): 22 s on 16 vCPUs (AMD EPYC).", "r²SCAN transmission in our DFT code (45 atoms): 1,424 s on 32 vCPUs (AMD EPYC).", "PBEsol transmission in our DFT code (45 atoms): 525 s on 32 vCPUs (AMD EPYC).", "LAK transmission in our DFT code (45 atoms): 2,384 s on 32 vCPUs (AMD EPYC)."]}